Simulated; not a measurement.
{"material": "amorphous SiO₂/largely crystalline HfO₂ with an oxide layer of 75% P and 25% Po", "family": "dipole layers between amorphous silica and largely crystalline hafnia", "design": {"dopant": "P", "codopant": "Po", "share": 25}, "added_cations_1e14_per_cm2": {"P": 5.44, "Po": 1.81}, "method": "Learned potentials made this structure. NEP89 quenched the two films, and PET-MAD relaxed them, and then, with every mass set to 25 u, melted the middle of the stack at 5000 K, held it at 3200 K for 4.5 ps, cooled it to 1400 K in 9 ps and then to 100 K, and relaxed it. r²SCAN at 500 eV (PAW, Γ point, dipole correction) then relaxed it for up to 12 steps, towards 0.12 eV/Å. Atoms tagged 0 stayed where the potentials put them, and those tagged 2 moved as one body. The undoped stacks' and crystalline oxides' values were calculated beforehand in the DFT code, with the same PAW files. A threshold shift is the vacuum step of a blank, which is the same stack with a layer of HfO₂, less this stack's. In trials with P alone, no chain of bonds joined the silica to the hafnia in 3 of 16 cells. The shift of such a cell is that of two separate faces with the oxide between them, and not of a bonded gate stack.", "check_against_measurements": "This method missed its check: for six elements, differences between mean shifts were 0.32 V off, where 0.25 was allowed and predicting no change gives 0.44. That supports a large change's direction, and not its size. The other quantities are unchecked. No measured shift was compared for P. No measured shift was compared for Po.", "limits": "There is no silicon channel, gate metal or fixed charge, and the layer was put at the interface by hand. The potentials have no explicit long-range electrostatics. PET-MAD's energies favour large dipoles more than r²SCAN's do, so it probably exaggerates differences between layers. The slab's free faces can set its gap. The melt's height is fixed by an assumed volume for each oxide, which the added thickness mostly repeats.", "note": "This is one small glass. Its step scatters from glass to glass by 0.6 to 1.2 V, depending on the layer, so only the mean of many is a prediction. A state's shares are as the DFT code divides it among the atoms, and another division would give other shares.", "zero_of_the_shifts": "The blank only adds HfO₂ to HfO₂, which should shift nothing, yet its vacuum step lies 0.26 ± 0.05 V from that of the stack with no layer, for an unknown cause. So the zero of these shifts is unsure by about that much, and those from the blank were mostly more negative than the measured ones.", "threshold_shift_of_all_cells_V": {"mean": -1.216, "standard_error": 0.086, "cells": 121, "mean_from_the_stack_with_no_layer": -0.967}, "r2SCAN": {"vacuum_step_hafnia_less_silica_eV": -1.155, "slab_gap_eV": 3.114, "highest_filled_state_shares": {"O": 0.95, "Si": 0.0, "Hf": 0.05, "P": 0.0, "Po": 0.0}, "lowest_empty_state_shares": {"O": 0.45, "Si": 0.04, "Hf": 0.0, "P": 0.0, "Po": 0.51}, "threshold_shift_V": -0.741, "largest_force_left_eV_per_angstrom": 1.72, "dopants": {"P": {"effective_coordination_number": 3.96, "oxygen_bond_angstrom": 1.547, "share_of_its_oxygens_on_Si": 0.08, "share_of_its_oxygens_on_Hf": 0.88}, "Po": {"effective_coordination_number": 3.29, "oxygen_bond_angstrom": 2.032, "share_of_its_oxygens_on_Si": 0.75, "share_of_its_oxygens_on_Hf": 0.25}}, "Si_O_Si_bridges": 42, "oxygens_on_one_Si": 12, "O_O_bonds": 0}, "structure_from_the_learned_potentials": {"cell_angstrom": [10.5, 10.5, 30.0], "elements": "O O O O Si Si O Si Si Si Si O O Si O O O O Si O O O Si O O O Si Si O Si Si Si Si O O O O Si O O O Si O Si O O O O Si O O O O O O Si Si O Si O O O O O Si O O O O Si O O Hf O O O O O O O O O O O O O O Hf O Hf O Hf O O Hf O O O O O Hf Hf O Hf O O O O O Hf O Hf Hf Hf O Hf O Hf O Hf O O O O O O Hf Hf Hf O Hf O O O Hf Hf Hf O O O O Hf Hf O O P P O O O P O Po O O O O O O Po O O O O O O O P O P P", "tags": "111001101011111101001001001001000101011101111011100000110100111010100101112111121122211222112212121121212222222112221212121211122212112121121112111111111111111111111111111", "positions_angstrom": [[1.749, 4.389, 11.006], [3.813, 4.122, 19.151], [4.042, 4.853, 12.4], [1.158, 9.436, 7.204], [10.282, 9.322, 8.01], [7.702, 6.546, 11.765], [5.576, 1.396, 12.902], [3.871, 9.848, 6.518], [2.851, 3.783, 11.994], [7.702, 5.45, 6.47], [3.512, 0.365, 9.393], [5.0, 7.019, 11.038], [1.247, 6.855, 10.36], [8.696, 1.732, 11.155], [5.645, 9.212, 12.41], [8.87, 2.435, 12.61], [6.388, 6.367, 6.271], [3.666, 2.511, 11.398], [8.786, 3.986, 8.863], [4.925, 8.612, 6.348], [10.198, 4.741, 9.307], [4.45, 1.598, 8.84], [5.206, 7.167, 7.031], [7.673, 0.411, 11.272], [5.641, 7.363, 8.596], [8.546, 9.056, 5.43], [4.58, 7.969, 12.264], [4.771, 2.083, 7.327], [7.656, 3.997, 5.735], [1.172, 5.291, 9.808], [1.164, 9.407, 5.592], [3.706, 4.853, 7.927], [9.131, 0.048, 5.833], [4.832, 4.986, 9.154], [3.899, 6.18, 6.991], [8.317, 2.994, 10.15], [9.299, 10.493, 7.463], [10.097, 6.173, 13.417], [7.794, 8.173, 11.568], [3.9, 9.603, 19.004], [9.624, 7.906, 7.55], [0.627, 10.383, 10.557], [9.336, 7.023, 14.559], [7.244, 9.577, 12.179], [4.187, 0.1, 10.87], [0.422, 7.996, 5.184], [1.937, 0.508, 9.814], [7.124, 5.878, 10.39], [5.653, 6.26, 9.784], [3.931, 3.467, 7.095], [6.352, 2.299, 7.194], [4.395, 0.877, 6.283], [0.125, 0.099, 5.127], [2.744, 9.601, 5.334], [7.955, 9.818, 13.626], [4.076, 1.124, 12.154], [9.46, 7.758, 5.914], [0.846, 9.299, 11.744], [7.792, 2.586, 6.541], [8.871, 6.288, 5.694], [0.973, 6.909, 12.972], [9.21, 6.053, 12.049], [6.822, 5.981, 13.013], [8.246, 1.367, 5.551], [7.787, 10.193, 15.188], [8.867, 2.793, 7.752], [2.009, 3.294, 13.235], [2.251, 5.004, 8.625], [7.91, 5.144, 8.075], [1.504, 7.788, 11.72], [3.472, 9.816, 8.106], [10.348, 9.386, 9.565], [9.35, 7.622, 16.404], [0.56, 1.662, 14.63], [1.459, 9.537, 24.87], [1.277, 4.767, 19.873], [3.234, 2.46, 21.155], [5.117, 5.961, 20.697], [5.829, 7.74, 19.045], [6.701, 6.039, 24.873], [3.068, 9.487, 21.288], [6.28, 4.159, 19.39], [1.773, 7.786, 23.054], [9.516, 9.542, 24.821], [9.513, 6.046, 24.828], [0.24, 8.942, 16.11], [1.877, 6.567, 16.082], [5.554, 0.789, 24.442], [4.303, 4.296, 22.86], [8.145, 6.042, 23.351], [0.426, 2.09, 19.791], [4.367, 7.952, 20.634], [4.303, 0.789, 22.855], [7.029, 4.291, 23.058], [2.598, 2.3, 14.778], [7.028, 0.79, 23.057], [2.67, 6.244, 21.295], [4.259, 6.049, 24.818], [8.979, 6.103, 21.133], [8.876, 4.389, 19.029], [5.557, 4.29, 24.445], [7.089, 9.271, 19.388], [7.027, 7.791, 23.06], [5.26, 5.779, 18.586], [1.776, 0.789, 23.053], [9.556, 0.79, 22.867], [9.515, 2.54, 24.822], [6.702, 9.541, 24.873], [1.774, 4.293, 23.048], [2.891, 9.538, 23.337], [4.26, 9.542, 24.81], [4.226, 0.591, 20.745], [2.268, 2.904, 18.604], [0.311, 0.788, 24.448], [9.555, 4.293, 22.868], [5.553, 7.79, 24.446], [3.049, 4.443, 15.17], [0.311, 4.289, 24.449], [8.772, 8.193, 18.819], [0.309, 7.788, 24.452], [4.052, 0.006, 16.571], [1.458, 6.035, 24.872], [3.124, 6.717, 19.044], [1.458, 2.542, 24.864], [4.203, 5.725, 16.846], [2.02, 4.437, 17.385], [7.41, 2.542, 19.424], [2.894, 6.04, 23.34], [8.143, 9.541, 23.349], [4.261, 2.541, 24.809], [9.821, 4.374, 20.792], [6.702, 2.54, 24.869], [0.259, 0.256, 18.185], [8.109, 9.218, 21.139], [8.146, 2.54, 23.348], [0.405, 0.367, 16.243], [2.892, 2.542, 23.335], [5.639, 9.558, 20.877], [8.424, 2.925, 21.097], [9.556, 7.787, 22.867], [5.844, 2.018, 20.634], [4.808, 3.856, 20.843], [9.672, 8.079, 20.645], [4.303, 7.789, 22.857], [0.072, 10.055, 20.51], [1.974, 6.195, 19.934], [5.904, 1.864, 14.367], [6.906, 2.999, 14.312], [7.8, 8.893, 16.148], [6.433, 0.649, 15.186], [8.287, 4.747, 17.601], [0.83, 7.189, 19.836], [9.33, 2.95, 14.463], [10.174, 1.141, 10.846], [10.333, 4.652, 13.954], [5.998, 0.285, 18.328], [7.863, 3.309, 17.244], [8.68, 0.829, 19.355], [9.389, 5.483, 16.847], [5.128, 5.353, 14.036], [7.101, 5.735, 17.584], [3.038, 8.248, 11.931], [3.118, 0.844, 13.416], [4.653, 2.392, 15.038], [3.808, 1.439, 18.727], [4.541, 7.252, 13.747], [8.966, 0.686, 15.739], [10.242, 0.685, 19.556], [1.891, 1.891, 16.805], [2.719, 5.394, 16.368], [4.427, 0.135, 17.978]]}, "structure_after_r2SCAN": {"cell_angstrom": [10.5, 10.5, 30.0], "elements": "O O O O Si Si O Si Si Si Si O O Si O O O O Si O O O Si O O O Si Si O Si Si Si Si O O O O Si O O O Si O Si O O O O Si O O O O O O Si Si O Si O O O O O Si O O O O Si O O Hf O O O O O O O O O O O O O O Hf O Hf O Hf O O Hf O O O O O Hf Hf O Hf O O O O O Hf O Hf Hf Hf O Hf O Hf O Hf O O O O O O Hf Hf Hf O Hf O O O Hf Hf Hf O O O O Hf Hf O O P P O O O P O Po O O O O O O Po O O O O O O O P O P P", "tags": "111001101011111101001001001001000101011101111011100000110100111010100101112111121122211222112212121121212222222112221212121211122212112121121112111111111111111111111111111", "positions_angstrom": [[1.714, 4.6, 11.074], [2.655, 4.632, 19.162], [3.969, 4.924, 12.561], [1.158, 9.436, 7.204], [10.282, 9.322, 8.01], [7.701, 6.534, 11.681], [5.327, 1.478, 12.939], [3.871, 9.848, 6.518], [2.725, 3.896, 12.104], [7.702, 5.45, 6.47], [3.432, 0.411, 9.369], [4.982, 6.921, 11.05], [1.195, 6.952, 10.183], [8.613, 1.735, 11.131], [5.552, 9.267, 12.178], [8.597, 2.371, 12.626], [6.388, 6.367, 6.271], [3.458, 2.624, 11.426], [8.786, 3.986, 8.863], [4.925, 8.612, 6.348], [10.207, 4.72, 9.273], [4.45, 1.598, 8.84], [5.206, 7.167, 7.031], [7.586, 0.416, 11.096], [5.641, 7.363, 8.596], [8.546, 9.056, 5.43], [4.546, 7.993, 12.159], [4.771, 2.083, 7.327], [7.656, 3.997, 5.735], [1.147, 5.342, 9.763], [1.164, 9.407, 5.592], [3.706, 4.853, 7.927], [9.131, 0.048, 5.833], [4.837, 4.957, 9.133], [3.899, 6.18, 6.991], [8.304, 3.022, 10.144], [9.299, 10.493, 7.463], [10.084, 6.142, 13.15], [7.711, 8.164, 11.542], [2.47, 9.918, 18.741], [9.624, 7.906, 7.55], [0.568, 10.426, 10.537], [9.224, 7.269, 13.993], [7.147, 9.619, 12.021], [3.975, 0.204, 10.905], [0.422, 7.996, 5.184], [1.827, 0.556, 9.703], [7.078, 5.825, 10.361], [5.634, 6.233, 9.751], [3.931, 3.467, 7.095], [6.352, 2.299, 7.194], [4.395, 0.877, 6.283], [0.125, 0.099, 5.127], [2.744, 9.601, 5.334], [7.712, 9.984, 13.482], [3.827, 1.229, 12.192], [9.46, 7.758, 5.914], [0.846, 9.316, 11.697], [7.792, 2.586, 6.541], [8.871, 6.288, 5.694], [1.02, 6.813, 12.787], [9.24, 6.051, 11.745], [6.904, 5.881, 13.008], [8.246, 1.367, 5.551], [7.473, 10.217, 15.06], [8.867, 2.793, 7.752], [1.874, 3.469, 13.349], [2.251, 5.004, 8.625], [7.91, 5.144, 8.075], [1.472, 7.803, 11.58], [3.472, 9.816, 8.106], [10.253, 9.437, 9.569], [9.371, 7.543, 15.863], [0.286, 1.668, 14.661], [0.071, 10.179, 24.936], [0.016, 5.209, 20.088], [1.914, 3.091, 21.168], [3.68, 6.537, 20.717], [4.444, 8.24, 19.104], [5.313, 6.681, 24.939], [1.669, 10.135, 21.304], [5.13, 4.838, 19.572], [0.385, 8.429, 23.119], [8.129, 10.184, 24.886], [8.125, 6.688, 24.894], [-0.0, 9.108, 16.189], [0.551, 6.324, 15.644], [4.166, 1.431, 24.507], [2.916, 4.938, 22.926], [6.758, 6.684, 23.417], [-0.778, 2.444, 19.666], [2.882, 8.5, 20.598], [2.915, 1.431, 22.921], [5.641, 4.933, 23.123], [2.213, 2.325, 14.946], [5.64, 1.432, 23.123], [1.268, 6.952, 21.361], [2.871, 6.691, 24.884], [7.388, 6.759, 21.29], [7.753, 5.252, 18.941], [4.17, 4.933, 24.511], [5.699, 9.816, 19.522], [5.64, 8.433, 23.125], [4.026, 6.304, 18.575], [0.389, 1.431, 23.119], [8.168, 1.433, 22.933], [8.127, 3.182, 24.888], [5.314, 10.183, 24.939], [0.386, 4.935, 23.113], [1.503, 10.18, 23.403], [2.872, 10.184, 24.876], [2.888, 1.194, 20.895], [0.988, 3.391, 18.82], [-1.077, 1.431, 24.514], [8.167, 4.935, 22.934], [4.165, 8.432, 24.511], [2.204, 4.215, 15.802], [-1.076, 4.932, 24.514], [7.285, 8.749, 19.123], [-1.079, 8.43, 24.517], [2.657, 0.66, 16.557], [0.07, 6.678, 24.937], [1.619, 7.246, 19.07], [0.07, 3.185, 24.93], [2.817, 6.28, 16.887], [0.664, 4.971, 17.609], [6.128, 3.11, 19.497], [1.506, 6.682, 23.406], [6.756, 10.183, 23.415], [2.873, 3.183, 24.875], [8.399, 5.176, 20.835], [5.314, 3.182, 24.935], [-1.112, 0.435, 18.195], [6.699, 9.907, 21.296], [6.758, 3.182, 23.413], [-0.132, 0.562, 16.449], [1.505, 3.184, 23.401], [4.175, 10.111, 20.882], [7.188, 3.585, 21.092], [8.168, 8.43, 22.933], [4.548, 2.585, 20.64], [3.553, 4.482, 20.915], [8.261, 8.72, 20.787], [2.915, 8.431, 22.923], [-1.286, 10.587, 20.596], [0.554, 6.698, 20.025], [5.564, 1.914, 14.432], [6.669, 2.952, 14.463], [7.7, 8.823, 15.841], [6.004, 0.572, 15.142], [7.019, 5.228, 17.539], [-0.737, 7.503, 19.918], [9.086, 2.963, 14.429], [10.132, 1.167, 10.957], [9.999, 4.667, 13.824], [4.632, 0.648, 18.214], [6.611, 3.743, 17.462], [7.378, 1.392, 19.343], [8.047, 5.729, 16.496], [5.239, 5.478, 13.999], [5.756, 6.118, 17.406], [3.015, 8.219, 11.805], [2.852, 0.95, 13.429], [4.331, 2.546, 15.037], [2.544, 1.839, 18.857], [4.638, 7.371, 13.688], [8.546, 0.84, 15.578], [8.93, 1.11, 19.499], [0.644, 2.336, 17.157], [1.547, 5.471, 16.428], [3.077, 0.576, 18.007]]}, "run_times": ["melt and quench of 2 cells with the learned potential PET-MAD, 64 runs (171 atoms): 2,550 to 6,141 s each on 4 vCPUs (AMD EPYC, Intel Xeon).", "r²SCAN relaxation, 126 runs (171 atoms): 370 to 3,231 s each on 16 vCPUs (AMD EPYC, Intel Xeon).", "HSE06 single point, 4 runs (171 atoms): 713 to 1,000 s each on 16 vCPUs (AMD EPYC)."]}